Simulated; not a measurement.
{"formula": "Sc8RuZn2", "space_group": "C2/m", "property": "magnetic ordering temperature, exchange couplings and magnons", "method": {"name": "r²SCAN linear response, with a classical Monte Carlo", "program": "The DFT code and UppASD 6.0.2"}, "notes": ["The spins are turned slightly, with all the electrons free to relax, and the energy is mapped on E = −Σ J e·e over pairs of unit vectors, so a positive J favours parallel spins.", "The model leaves out anisotropy, which can hold a collinear order against a small gain.", "The Curie–Weiss temperature is much rougher than an ordering temperature, and can have the wrong sign where couplings compete.", "A coupling's neighbours are the number of such pairs that an atom of its first site has, on average.", "An element's sites are numbered as they come in the structure."], "caution": "Some of these results are doubtful; see the notes after them.", "structure": {"cell": {"a": 16.03, "b": 4.826, "c": 6.315, "beta": 109.76}, "sites": [["Sc", "4i", 0.0918, 0, 0.438], ["Sc", "4i", 0.161, 0, 0.9651], ["Sc", "4i", 0.3057, 0, 0.7034], ["Sc", "4i", 0.4765, 0, 0.213], ["Ru", "2a", 0, 0, 0], ["Zn", "4i", 0.3194, 0, 0.2944]], "relaxed_in": "r²SCAN", "starting_structure": "a calculated one from the Alexandria database"}, "values": {"curie_temperature_K": null, "mean_field_temperature_K": null, "curie_weiss_temperature_K": 96, "model_keeps_the_order": false, "magnon_bandwidth_meV": null, "mean_spins_with_what_they_induce_μB": {"Sc1": 0.58}, "chief_couplings": [{"pair": "Sc1–Sc1", "distance_Å": 3.29, "neighbours": 1, "J_meV": 15.6}, {"pair": "Sc1–Sc1", "distance_Å": 4.83, "neighbours": 2, "J_meV": 0.6}, {"pair": "Sc1–Sc1", "distance_Å": 5.43, "neighbours": 2, "J_meV": 1.7}, {"pair": "Sc1–Sc1", "distance_Å": 5.84, "neighbours": 2, "J_meV": 1.5}, {"pair": "Sc1–Sc1", "distance_Å": 6.31, "neighbours": 2, "J_meV": 1.3}, {"pair": "Sc1–Sc1", "distance_Å": 8.7, "neighbours": 4, "J_meV": -0.23}]}, "ground_state": {"method": "r²SCAN", "program": "dft", "energy_above_hull_meV_per_atom": 15, "magnetic_order": "ferromagnetic", "kind_of_order_is_decided_in_this_method": false}, "notes_on_the_results": {"notes": ["No d or f shell in it has a moment of over 0.25 μB, so the model takes the atoms with the largest moments for its spins. Such moments needn't act as rigid spins, so its temperatures may be far off.", "In this calculation it is a metal. The moments on Sc3 (0.14 μB) and Sc4 (0.15 μB) count as induced, and not as spins. Induced moments are by Hirshfeld's partitioning.", "All of one atom's couplings add up to: Sc1 +24.9 meV. The model fades them out between 12 and 24 Å, and each sum is of the faded ones, though the chief couplings are given whole.", "Cooled in UppASD, the model ends in a spiral with a period of about 34 Å, 0.28 meV per spin below this order. That gain is 2.2% of the cooled state's energy. In that state the Sc1–Sc1 pairs at 5.43 Å that are parallel in this order have a mean cosine of +0.51, and the Sc1–Sc1 pairs at 8.70 Å that are parallel in this order have a mean cosine of +0.08.", "In a classical Monte Carlo (UppASD) the cooled state orders at 44 K, against 98 K in mean field. Since that state isn't the collinear order that was calculated, neither of its temperatures is given as a value. Couplings from small turns may not hold so far from the calculated order, so they suggest only that turning some spins would lower it. Moments this small change their size as they turn, which the model leaves out, so the temperatures may be wrong by a factor of two or more.", "The response is on a k-mesh of 450 points, with a smearing of 0.1 eV.", "A metal's distant couplings converge slowly. In our test on 142 metals of up to 16 atoms, by the force theorem, a k-mesh 1.5 times as fine, with the couplings faded out by 36 Å, changed the mean-field temperature by a median 1%. It changed those stiffnesses and magnon speeds that we would give as values by a median 3%, and one in ten by over 14%, and it reversed the order's stability against small turns in 9 of the metals.", "The remaining notes are on the crystal's structure and ground state.", "The magnetic order is undecided, since the lowest states are too close to rank with confidence. DFT often gives a metal weak moments that the real one lacks, so this one's may not be real."]}, "run_times": {"this_property": ["r²SCAN single point (11 atoms, 72 k-points, spin-polarised, light settings): 18 s on 4 vCPUs (AMD EPYC).", "r²SCAN single point with exchange couplings (11 atoms, 450 k-points, spin-polarised): 16 min on 16 vCPUs (Intel Xeon).", "UppASD, classical Heisenberg Monte Carlo temperature scan with the model's ground state (2 spins and 489 couplings per cell, supercells of some thousands of spins): 13 min on 2 vCPUs (AMD EPYC).", "Together these used 4.7 vCPU-hours."]}}